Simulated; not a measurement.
{"formula": "La4Ir6O19", "space_group": "I23", "property": "Bader charges", "method": {"name": "r²SCAN, with Bader's analysis of the density", "program": "our DFT code", "known_error": "In our tests on over 100 crystals, our DFT code's and VASP's mean charges of an element differed by 0.01 e in the median, and by about 0.3 e at most, in perchlorates, where our DFT code's match a calculation with all the electrons."}, "notes": ["Sites are numbered by element in the order of the structure's list, and are given only where an element's atoms differ by 0.05 e or more.", "A Bader charge is not an oxidation state: in a salt it's usually smaller, and in an alloy it also counts how the atoms share the space.", "Our own script averages the atoms' charges, and gives any maximum of the density on a bond between two like atoms of a non-metal or metalloid to those atoms.", "The values leave out spin–orbit coupling.", "The remaining notes are on the crystal's structure and ground state.", "With spin–orbit coupling a gap in r²SCAN is usually too narrow, so it needn't be nearer the real one than the gap without.", "The magnetic orders were compared without spin–orbit coupling, which is strong on Ir, and can change which is lowest.", "r²SCAN can choose the wrong magnetic order, or give one to a crystal that really has none."], "caution": "The crystal's structure or ground state is in some doubt; see the notes after the results.", "values": {"mean_charges_e": {"La": 2.24, "Ir": 1.86, "O": -1.06}, "charges_of_unlike_sites_e": {"O1": -1.37, "O2": -1.08, "O3": -1.03}, "mean_basin_volumes_Å3": {"La": 18.6, "Ir": 11.3, "O": 12.1}}, "structure": {"cell": {"a": 9.064}, "sites": [["La", "8c", 0.158, 0.158, 0.158], ["Ir", "12e", 0.1483, 0.5, 0], ["O", "2a", 0, 0, 0], ["O", "12d", 0.3313, 0, 0], ["O", "24f", 0.0214, 0.2849, 0.6651]], "relaxed_in": "r²SCAN", "starting_structure": "a calculated one from the Alexandria database"}, "ground_state": {"method": "r²SCAN", "program": "our DFT code", "energy_above_hull_meV_per_atom": 19, "magnetic_order": "ferrimagnetic"}, "notes_on_the_results": {"notes": ["The remaining notes are on the crystal's structure and ground state.", "Against the structure on which the magnetic orders were first compared, the lowest one's relaxation shifts atoms by up to 0.08 Å.", "Without a U, the gap in r²SCAN of a compound with moments on an open d shell can be several times too narrow."]}, "run_times": {"this_property": ["Our DFT code, r²SCAN single point with Bader charges (29 atoms, 256 k-points, spin-polarised): 1.9 min on 16 vCPUs (AMD EPYC)."]}}